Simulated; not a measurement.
{"formula": "Y2Mn5B4", "space_group": "Fmmm", "property": "optical response and colour of a metal", "method": {"name": "r²SCAN", "program": "dft", "known_error": "In our tests on 21 metals, its reflectance near 633 nm missed the measured one by 4 percentage points in the median, but by 19 to 28 in copper, TiN and AuAl₂, and in an earlier test by 38 in VN."}, "notes": ["The spectrum is that of independent particles, without local fields or spin–orbit coupling. The free electrons' damping isn't calculated, but taken as 0.1 eV. The transitions between bands are smeared by 0.1 eV, and their lifetimes, which would smooth peaks and dips, are left out.", "A reflectance is a flat surface's at normal incidence, and the colour is that of its mirror reflection in daylight. They and ε are means over polarisations. The film is free-standing and has that mean ε, and the sunlight is AM1.5G. The sphere is far smaller than the wavelength, and a value for a range is a mean over photon energy.", "These are the figures of the magnetic order that is given, and can change much with that order. The plasma energy and colour can be far off if the moments are false.", "The lowest plasmon is taken as the first energy at which ε₁ rises through zero with an ε₂ under 2, or under 5 if that zero is sharp. The strongest peak of energy loss can lie far higher. Over 8 eV ε₁ often grazes zero, so the plasmon can be many eV wide, and another zero could have counted. Its energy hasn't been tested against measurement.", "The remaining notes are on the crystal's structure and ground state.", "r²SCAN can give a metal moments that are too large, or that the real one lacks, and can choose the wrong order."], "structure": {"cell": {"a": 5.199, "b": 9.719, "c": 10.984}, "sites": [["Y", "8i", 0, 0, 0.351], ["Mn", "4a", 0, 0, 0], ["Mn", "8e", 0.25, 0.25, 0], ["Mn", "8f", 0.25, 0.25, 0.25], ["B", "16m", 0, 0.156, 0.1352]], "relaxed_in": "r²SCAN", "starting_structure": "a calculated one from the Open Quantum Materials Database"}, "values": {"unscreened_plasma_energy_of_free_electrons_eV": 2.44, "least_unscreened_plasma_energy_over_polarisations_eV": 2.26, "polarisation_of_plasmon_and_onset": "along b", "lowest_plasmon_eV": 15.34, "interband_onset_eV": null, "reflectance_percent": {"450 nm": 44, "550 nm": 46, "633 nm": 46, "650 nm": 47}, "permittivity_at_633_nm": {"ε1": 4.8, "ε2": 17}, "interband_ε2": {"0.5 eV": 33, "0.75 eV": 30, "1 eV": 29, "1.25 eV": 25, "1.5 eV": 20, "2 eV": 17, "3 eV": 14, "5 eV": 8.3}, "colour_CIELAB": {"L*": 73, "a*": 0, "b*": 2, "C*": 2}, "sunlight_absorbed_by_an_opaque_piece_percent": 50, "daylight_through_a_10_nm_film_percent": 28, "width_of_hyperbolic_range_eV": 0.0, "absorption_of_a_small_sphere_in_water_um2_per_um3": {"400 to 700 nm": 15, "700 to 1350 nm": 5.6}, "mean_interband_ε2_from_800_to_2500_nm": 27}, "ground_state": {"method": "r²SCAN", "program": "dft", "energy_above_hull_meV_per_atom": 89, "magnetic_order": "ferromagnetic"}, "notes_on_the_results": {"notes": ["The free electrons' plasma energy is 2.44 eV (2.3 along a, 2.7 along b and 2.3 along c). The plasmon is given for light polarised along b, where the crystal conducts best. That polarisation's ε₁ first rises through zero at 0.64 eV, but with an ε₂ of 28 that is too damped to count as a plasmon. The lowest zero that is sharp, or has little loss, is the plasmon at 15.34 eV.", "For light polarised along b, the ε₂ of the transitions between bands is already over 1 at 0.3 eV, the lowest energy that is looked at, so no onset is given. A clear window, in which it stays under 1 just above the plasmon, is looked for only where the plasmon lies under 5 eV.", "At 633 nm, by axis, ε is 6.1 + 15i along a, 4.5 + 13i along b and 3.9 + 22i along c. Depending on the polarisation, it reflects 45% along a, 42% along b and 53% along c, a contrast of 11 points.", "The absorption of a small sphere of it in water has no strong, clear peak between 0.5 and 5 eV, but rises to 51 μm² per μm³ by 5 eV. The sphere's plasmon needs ε₁ near −3.5 and a small ε₂.", "From 5.70 eV to 7.72 eV, ε₁ is negative for one polarisation and positive for another, and that is the widest of several such stretches. But to count as hyperbolic it has to be larger in size than ε₂ in both, and no such range is 0.05 eV wide. Within that stretch it comes nearest at 6.42 eV, where ε is 0.87 + 7.0i along a, −0.77 + 6.4i along b and −0.54 + 7.6i along c."]}, "run_times": {"this_property": ["r²SCAN single point with independent-particle optics (11 atoms, 768 k-points, 384-point k-mesh for the optics, 141 bands, k·p interpolation between the k-points, spin-polarised): 69 s on 16 vCPUs (AMD EPYC)."]}}